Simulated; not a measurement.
{"what": "The passage of one Ca atom through graphene with a divacancy whose 4 rim atoms each carry one H.", "series": ["Metals through graphene with a divacancy whose 4 rim atoms each carry one H (the metal changes)", "Ca through openings in graphene (the opening changes)"], "method": "Plane-wave PAW DFT in our DFT code, with a smooth cutoff about 510 eV, Gaussian smearing of 0.05 eV, a dipole correction and a search for lower electronic states at each minimum and top. Structures, and every value that names no other method, are from r²SCAN+rVV10 on a shifted 2×2 k-mesh, at its own lattice constant. The values of HSE06+rVV10, rev-vdW-DF2, RPBE are single points at those structures, and not their own minima or saddles. HSE06's rVV10 has our DFT code's own fitted damping. RPBE has no dispersion. Each value under energies includes the change that r²SCAN+rVV10 gave on a shifted 4×4 k-mesh. The periodic cell is neutral, with one guest, and the sheet free-standing, with no substrate, metal film or field. Energies are static, with no zero-point or thermal terms, and with collinear spin and no spin–orbit coupling.", "search": "The learned potential PET-MAD-S 1.6 proposed the structures: it dropped the atom on up to ten spots of each face (or of one, where they're alike) and put it at 16 random places in the sheet, all within 2.5 Å of the defect's middle, and relaxed 10 ways through, of which 1 had its minima relaxed in DFT. The minima and tops given here were then relaxed in r²SCAN+rVV10, with every atom free and the cell fixed, the tops by a climbing elastic band. The atom was also dropped into the widest channel in r²SCAN+rVV10 itself. The path is the lowest over all those hops, which may be joined through copies by symmetry. Hops that looked far lower than the highest weren't climbed. No path was tried on which the atom stays behind in place of one of the sheet's, so a lower route may exist.", "lab_check": "The barriers are unchecked, as we found no measured one for a metal's passage through a known opening. Against related measurements, mostly on supported sheets or bulk crystals, r²SCAN+rVV10 missed two of our marks. Taking a top under the free atom's energy plus 0.3 eV as passable, it gave 4 of 5 reported outcomes (3 of them inferred with DFT's help), but not the only one that was blocked, Au at bilayer silica. For K on graphene it gave a binding 46% (0.46 eV) stronger, and a height just over 7% lower, than those on graphite, against marks of 25% and 7%. It met our marks on 6 bond lengths in graphene's holes (1.2% off on average; 4 are EXAFS fits of N-doped carbon powders) and on adatoms' sites and magnetism (5 of 6 right, but not Co's site).", "known_errors": "The search can miss a lower path or minimum. A second one, with other random starts and twice the effort, moved 5 of 58 random cases' barriers by over 0.1 eV: one down by 0.4 eV (53%), and four up by 8 to 14%. Another learned potential led DFT to a barrier over 0.1 eV lower in 2 of 27 (by 4 to 5%), and to such a deeper minimum in 1 of 28 (by 7% of its binding). Cells about twice as large moved 10 barriers by 0.05 eV on average (1.5% of their mean, but 45% of the smallest), and their binding energies by up to 7%, though the cases that depend most on the k-mesh weren't among them. In 4 cases VASP, on the same structures, differed by up to 0.02 eV in the barrier (at most 8%) and up to 0.13 eV in the binding energy (29% of that one).", "definitions": "A minimum counts if the guest has pulled none of the sheet's atoms from its place and lies within 3.3 Å of the defect's axis, or else only where no other was found. A landing is the lowest such one that an atom dropped from that side relaxed into, which can lie within the sheet, or at which the proposed paths stopped at over 0.5 Å from the middle on that side, if the way from there has the same top. A barrier is the path's top over that landing, so it leaves out the energy to get away again afterwards. The binding energy is the free atom's and the empty sheet's, less that of the deepest minimum that counts, which needn't lie on the path. A height is over the sheet's middle plane, as that lies about the atom. The solid metal is fcc Ca.", "empty_sheet": {"cell": "C70H4", "unstrained_lattice_constant_A": 2.455, "faces_are_alike": true, "widest_straight_channel_radius_to_the_nuclei_A": 1.35, "buckling_A": 1.16, "cell_moment_muB": {"r²SCAN+rVV10": 0.0, "HSE06+rVV10": 0.0, "rev-vdW-DF2": 0.0, "RPBE": 0.0}, "work_function_of_the_upper_face_eV": 4.27, "about": "This is the lowest form that was found from starts near the plain cut. One whose atoms have hopped to other sites could be lower.", "largest_move_as_the_opening_relaxed_A": 1.48}, "free_atom_moment_muB": {"r²SCAN+rVV10": 0.0, "HSE06+rVV10": 0.0, "rev-vdW-DF2": 0.0, "RPBE": 0.0}, "energies": {"barrier_from_above_eV": {"r²SCAN+rVV10": 2.06, "HSE06+rVV10": 2.24, "rev-vdW-DF2": 1.98, "RPBE": 1.74}, "binding_energy_eV": {"r²SCAN+rVV10": 1.66, "HSE06+rVV10": 1.33, "rev-vdW-DF2": 1.31, "RPBE": 0.76}, "top_over_the_free_atom_eV": {"r²SCAN+rVV10": 0.57, "HSE06+rVV10": 1.04, "rev-vdW-DF2": 0.73, "RPBE": 1.1}, "top_over_the_deepest_minimum_eV": {"r²SCAN+rVV10": 2.22, "HSE06+rVV10": 2.37, "rev-vdW-DF2": 2.04, "RPBE": 1.86}, "deepest_minimum_over_the_solid_metal_eV": {"r²SCAN+rVV10": 0.58}, "top_over_the_solid_metal_eV": {"r²SCAN+rVV10": 2.8}, "deepest_minimum_over_an_adatom_on_the_perfect_sheet_eV": {"r²SCAN+rVV10": -0.46, "HSE06+rVV10": -0.43, "rev-vdW-DF2": -0.4, "RPBE": -0.4}, "top_over_an_adatom_on_the_perfect_sheet_eV": {"r²SCAN+rVV10": 1.76, "HSE06+rVV10": 1.94, "rev-vdW-DF2": 1.64, "RPBE": 1.45}}, "agreement": {"barrier_from_above": "The 4 functionals span 0.50 eV (24% of r²SCAN+rVV10's value), and agree on the sign.", "binding_energy": "The 4 functionals span 0.90 eV (54% of r²SCAN+rVV10's value), and agree on the sign.", "top_over_the_free_atom": "The 4 functionals span 0.53 eV (93% of r²SCAN+rVV10's value), and agree on the sign."}, "rates": {"about": "log₁₀ of the passages a second of an atom at the upper landing, by Arrhenius's law with an assumed, and not calculated, attempt frequency of 10¹³ per second. It leaves out getting away on the far side, and the atom's leaving by easier ways.", "at_100_C": {"r²SCAN+rVV10": -14.8, "HSE06+rVV10": -17.3, "rev-vdW-DF2": -13.7, "RPBE": -10.5, "spread_in_decades": 6.8}, "at_400_C": {"r²SCAN+rVV10": -2.4, "HSE06+rVV10": -3.8, "rev-vdW-DF2": -1.8, "RPBE": 0.0, "spread_in_decades": 3.7}}, "landing_from_above": {"height_A": 2.02, "nearest_neighbours_A": {"C": [2.36, 2.36, 2.66, 2.66]}, "guest_hirshfeld_moment_muB": 0.0, "guest_bader_charge_e": 1.35, "largest_move_of_a_sheet_atom_A": 0.25, "cell_moment_muB": {"r²SCAN+rVV10": 0.0, "HSE06+rVV10": 0.0, "rev-vdW-DF2": 0.0, "RPBE": 0.0}, "work_function_of_the_upper_face_eV": 3.14}, "deepest_minimum": {"height_A": 1.34, "nearest_neighbours_A": {"C": [2.53, 2.53, 2.53, 2.53]}, "guest_hirshfeld_moment_muB": 0.0, "guest_bader_charge_e": 1.49, "largest_move_of_a_sheet_atom_A": 2.26, "cell_moment_muB": {"r²SCAN+rVV10": 0.0, "HSE06+rVV10": 0.0, "rev-vdW-DF2": 0.0, "RPBE": 0.0}, "work_function_of_the_upper_face_eV": 3.39}, "top_of_the_path": {"height_A": -0.0, "nearest_neighbours_A": {"H": [2.21, 2.21, 2.21, 2.22], "C": [2.33, 2.33, 2.33, 2.33]}, "guest_hirshfeld_moment_muB": 0.0, "guest_bader_charge_e": 1.48, "largest_move_of_a_sheet_atom_A": 0.93, "cell_moment_muB": {"r²SCAN+rVV10": 0.0, "HSE06+rVV10": 0.0, "rev-vdW-DF2": 0.0, "RPBE": 0.0}, "about_the_moments": "On the finer k-mesh r²SCAN+rVV10 gives the cell 0.24 μB, so these moments, and the splitting of any levels, come partly from the coarser one.", "work_function_of_the_upper_face_eV": 3.72, "energy_of_bending_the_sheet_alone_eV": 2.99}, "path": {"about": "From above to below, in r²SCAN+rVV10, without the finer mesh. Energies count from the landing from above, and the images' include the smearing's entropy.", "steps": [{"minimum_eV": 0.0, "height_A": 2.02, "nearest_neighbours_A": {"C": [2.36, 2.36, 2.66, 2.66]}}, {"hop": "climbed", "top_eV": 2.1, "images_height_A": [2.02, 1.74, 1.65, 1.45, -0.0, -1.4, -1.67, -1.77, -2.02], "images_eV": [0.0, 0.18, 0.55, 0.71, 2.1, 0.75, 0.57, 0.13, 0.0], "images_cell_moment_muB": [0, 0, 0, 0, 0, 0, 0, 0, 0]}, {"minimum_eV": 0.0, "height_A": -2.02, "nearest_neighbours_A": {"C": [2.36, 2.36, 2.66, 2.66]}}], "crosses_this_far_from_the_axis_A": 0.0}, "structures": {"about": "Cartesian positions in Å, from r²SCAN+rVV10, of the guest and of 24 of the sheet's atoms about its way.", "cell": [[14.728, 0.0, 0.0], [-7.364, 12.755, 0.0], [0.0, 0.0, 14.0]], "empty": ["C -1.83 2.49 0.25", "C -0.61 1.87 0.58", "C 1.84 -3.91 -0.16", "C 0.61 -1.87 -0.58", "C 1.83 -2.49 -0.25", "C 1.92 0.40 0.58", "C 3.07 -0.34 0.25", "C 0.61 2.52 0.52", "C 1.87 1.79 0.52", "C 0.62 3.92 0.30", "C 3.05 -1.76 0.00", "C 3.08 2.50 0.30", "C -4.30 -0.36 -0.16", "C -3.08 -2.50 -0.30", "C -3.07 0.34 -0.25", "C -1.92 -0.40 -0.58", "C -3.05 1.76 0.00", "C -0.62 -3.92 -0.30", "C -1.87 -1.79 -0.52", "C -0.61 -2.52 -0.52", "H -1.04 0.14 -0.86", "H -0.64 0.83 0.86", "H 1.04 -0.14 0.86", "H 0.64 -0.83 -0.86"], "landing_from_above": ["Ca -1.17 -2.04 1.47", "C -1.82 2.49 0.28", "C -0.60 1.88 0.58", "C 1.84 -3.90 -0.20", "C 0.57 -1.84 -0.53", "C 1.82 -2.48 -0.22", "C 1.92 0.42 0.58", "C 3.06 -0.33 0.28", "C 0.63 2.54 0.57", "C 1.88 1.81 0.57", "C 0.63 3.93 0.37", "C 3.03 -1.76 0.04", "C 3.09 2.51 0.37", "C -4.30 -0.36 -0.20", "C -3.10 -2.52 -0.49", "C -3.05 0.33 -0.22", "C -1.88 -0.42 -0.52", "C -3.04 1.74 0.04", "C -0.63 -3.94 -0.49", "C -1.89 -1.82 -0.77", "C -0.63 -2.55 -0.77", "H -1.01 0.13 -0.83", "H -0.60 0.82 0.77", "H 1.01 -0.11 0.77", "H 0.62 -0.81 -0.84"], "deepest_minimum": ["Ca 0.00 0.00 0.92", "C -1.83 2.52 -0.35", "C -0.56 1.94 -0.61", "C 1.84 -3.91 -0.03", "C 0.56 -1.94 -0.61", "C 1.83 -2.52 -0.35", "C 1.96 0.48 -0.60", "C 3.10 -0.33 -0.34", "C 0.66 2.58 -0.26", "C 1.90 1.86 -0.26", "C 0.63 3.94 0.12", "C 3.07 -1.77 -0.32", "C 3.09 2.52 0.12", "C -4.30 -0.36 -0.04", "C -3.09 -2.52 0.09", "C -3.10 0.33 -0.35", "C -1.96 -0.48 -0.62", "C -3.07 1.77 -0.33", "C -0.63 -3.94 0.09", "C -1.90 -1.86 -0.28", "C -0.66 -2.58 -0.28", "H -1.25 -0.17 -1.36", "H -0.47 1.18 -1.36", "H 1.26 0.18 -1.36", "H 0.48 -1.17 -1.35"], "top_of_the_path": ["Ca 0.00 0.00 0.00", "C -1.85 2.49 0.39", "C -0.70 1.96 1.03", "C 1.84 -3.91 -0.22", "C 0.70 -1.97 -1.04", "C 1.85 -2.49 -0.39", "C 2.05 0.38 1.03", "C 3.08 -0.36 0.39", "C 0.62 2.54 0.89", "C 1.89 1.81 0.89", "C 0.63 3.92 0.49", "C 3.04 -1.75 0.00", "C 3.08 2.50 0.49", "C -4.31 -0.36 -0.22", "C -3.08 -2.50 -0.49", "C -3.08 0.36 -0.39", "C -2.05 -0.38 -1.04", "C -3.04 1.75 0.00", "C -0.63 -3.92 -0.49", "C -1.89 -1.81 -0.89", "C -0.62 -2.54 -0.89", "H -1.40 0.19 -1.71", "H -0.86 1.12 1.70", "H 1.40 -0.19 1.70", "H 0.86 -1.12 -1.71"]}, "run_times": ["relaxation with r²SCAN+rVV10 in our DFT code (2 atoms): 4 s on 8 vCPUs (AMD EPYC).", "starting structures, relaxed by the learned potential PET-MAD-S 1.6 (74 atoms): 76 s on 4 vCPUs (AMD EPYC).", "r²SCAN+rVV10 relaxations in our DFT code, with searches for lower electronic states, 17 runs (74 to 75 atoms): 94 to 577 s each on 16 vCPUs (AMD EPYC, Intel Xeon).", "a search for resting places and paths, by the learned potential PET-MAD-S 1.6 (75 atoms): 911 s on 8 vCPUs (AMD EPYC).", "r²SCAN+rVV10 climbing elastic band in our DFT code, with a search for lower electronic states at its top (75 atoms): 1,603 s on 16 vCPUs (Intel Xeon).", "single points in our DFT code, with searches for lower electronic states, by r²SCAN+rVV10, rev-vdW-DF2, RPBE, 5 runs (1 to 75 atoms): 54 to 813 s each on 16 vCPUs (AMD EPYC, Intel Xeon).", "HSE06+rVV10 single point in our DFT code, started from r²SCAN+rVV10's, with searches for lower electronic states, 3 runs (75 atoms): 29 to 44 s each on one H100.", "single points in our DFT code, with searches for lower electronic states, by r²SCAN+rVV10 (74 atoms): 352 s on 16 vCPUs (Intel Xeon).", "HSE06+rVV10 single point in our DFT code, started from r²SCAN+rVV10's, with searches for lower electronic states, 2 runs (1 to 74 atoms): 23 to 33 s each on one H200.", "r²SCAN+rVV10 relaxation of the solid metal in our DFT code (1 atoms): 44 s on 8 vCPUs (AMD EPYC)."]}